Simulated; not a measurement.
{"fragment": "HF", "formula": "HF", "face": "Rh(111)", "about": "Part of a network of reactions for the thermal atomic layer deposition of Rh on itself. The slab was cut from the crystal at rev-vdW-DF2's lattice (a = 3.811 Å), and is 6.6 Å thick, with its lowest 50% of atoms held. In rev-vdW-DF2's tests of this slab with Cl, CO and an adatom, a finer k-mesh than the energies' moved an energy of adsorption by up to 0.01 eV (0.6%), a wider cell (where the site was the same) by 0.04 eV (2.1%), and more held layers by 0.06 eV (3.0%), where the percentages are of those energies' mean size. The clean slab has no moment in rev-vdW-DF2, but r²SCAN+rVV10 has a magnetic state that is 3 meV an atom lower, which isn't used.", "method": "Plane-wave PAW DFT. rev-vdW-DF2 made the structures and vibrations, from starts that learned potentials proposed, and r²SCAN+rVV10, optB88-vdW and RPBE are single points on those structures. optB88-vdW is close kin to rev-vdW-DF2, so their agreement shows little, and RPBE has no dispersion, so it binds large fragments too weakly. A star marks what is adsorbed. Each fragment is alone in its cell on a clean face, where a film that grows is crowded and rough. Energies are electronic, with no zero-point energy unless they say so. The slab is Rh64, with its lowest 32 atoms held, in a cell of 1.01 nm² by 22.5 Å, with a dipole correction. Its k-mesh is 2×2 shifted for structures and 3×3 shifted for energies, which are extrapolated from a Gaussian smearing of 0.2 eV. Each energy had a search for lower electronic states. rev-vdW-DF2's also tested for a magnet, and the other methods have spin only where it found one. Free molecules and solids were relaxed in rev-vdW-DF2 too, in cells and meshes of their own, and each method has one cutoff for them and the slab. Atoms count as bonded within 1.22 times the sum of their covalent radii plus 0.1 Å, and hollows of different stacking aren't told apart. Wavenumbers are with the slab held still, so by the reduced mass the stretch of a bond to one of its atoms is too low, by up to about half where that atom is much the lighter.", "search": "The learned potential PET-MAD relaxed 32 starts, which were made by docking it at random sites. It then tried 16 changes to the lowest. Another learned potential relaxed 48 more starts. DFT relaxed 5 of the proposed structures.", "known_errors": ["Against 9 binding energies of H, O and small molecules on Ru, Rh and Ir, derived from measurements, the mean absolute error was 0.33 eV (29% of the mean size) in rev-vdW-DF2, 0.49 (43%) in r²SCAN+rVV10, 0.33 (29%) in optB88-vdW and 0.29 (25%) in RPBE. In rev-vdW-DF2, all of them were too strong. RPBE's error is mostly that of NH₃ and two alkanes, which it binds too weakly or not at all. In rev-vdW-DF2, 7 differences between them of over 0.2 eV (0.61 on average) were 25% off, and 100% had the right sign. So rev-vdW-DF2 missed our pass mark (0.2 eV and 25%, with differences under 50% off and 85% right in sign). Trends between faces are barely tested. No measured case had a halogen, a precursor or a large ligand, or was on Mo or a compound.", "A random 75 early fragments were searched again, about three times as hard and from another seed. In rev-vdW-DF2 that found a state over 0.1 eV lower (3% of a mean formation energy) in 6 of them, by at most 0.8 eV. The larger ones among them had had about 50 to 65 starts on PET-MAD, where later ones have 112."], "adsorption_energy_eV": {"reaction": "HF(g) → HF*", "rev-vdW-DF2": -0.19, "r²SCAN+rVV10": -0.25, "optB88-vdW": -0.21, "RPBE": -0.05, "range": "0.20 eV, 114% of their mean size (0.06 eV without RPBE)", "signs": "agree"}, "desorption": {"about": "Whole, by detailed balance with an ideal gas, assuming that every collision sticks with no barrier, on 15 sites a nm². It may react sooner. The adsorbate's atoms vibrate harmonically on a rigid slab, with imaginary modes and those under 50 cm⁻¹ raised to that, which understates the entropy of what is loosely bound.", "°C": [200, 300, 400], "rev-vdW-DF2_zero_point_change_on_adsorbing_eV": 0.01, "free_energy_of_adsorption_at_10_Pa_eV": {"rev-vdW-DF2": [0.69, 0.87, 1.04], "r²SCAN+rVV10": [0.63, 0.81, 0.98], "optB88-vdW": [0.67, 0.85, 1.02]}, "log10_rate_constant_per_s": {"rev-vdW-DF2": [11.6, 11.9, 12.0], "r²SCAN+rVV10": [11.0, 11.3, 11.5], "optB88-vdW": [11.4, 11.6, 11.8], "range": [0.6, 0.6, 0.5]}, "unbound_at_this_structure_or_too_weakly_bound_for_a_rate_in": ["RPBE"]}, "in_rev-vdW-DF2": {"bonded": "no bond to the slab", "bonds_to_the_slab_Å": "none, and the nearest contact is 2.65 Å", "own_bonds_Å": {"F1–H2": 0.95}, "bader_charge_e": -0.09, "bader_charges_e": {"F1": -0.71, "H2": 0.63}, "work_function_eV": {"clean": 5.43, "with_it": 6.05}, "largest_move_of_a_slab_atom_Å": 0.0, "wavenumbers_cm-1": "25 27 86 198 207 3511", "structure_Å": "F1 0.00 0.00 3.11; H2 0.02 -0.01 2.16"}, "run_times": ["a search for a fragment's poses with the learned potential PET-MAD (66 atoms): 95 s on 16 vCPUs (AMD EPYC).", "relaxations with a learned potential, and not DFT (66 atoms): 6 s on one shared H100.", "rev-vdW-DF2 relaxation of a slab, 6 runs (64 to 66 atoms): 27 to 146 s each on 16 vCPUs (AMD EPYC).", "rev-vdW-DF2 single point on a slab, with a search for lower electronic states, 3 runs (64 to 66 atoms): 21 to 345 s each on 16 vCPUs (AMD EPYC).", "r²SCAN+rVV10 single point on a slab, with a search for lower electronic states, 2 runs (64 to 66 atoms): 103 to 178 s each on 16 vCPUs (AMD EPYC).", "optB88-vdW single point on a slab, with a search for lower electronic states, 2 runs (64 to 66 atoms): 43 to 74 s each on 16 vCPUs (AMD EPYC).", "RPBE single point on a slab, with a search for lower electronic states, 2 runs (64 to 66 atoms): 26 to 55 s each on 16 vCPUs (AMD EPYC).", "rev-vdW-DF2 force constants of an adsorbate by finite differences in the DFT code (66 atoms): 213 s on 16 vCPUs (AMD EPYC)."]}